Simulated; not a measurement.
{"formula": "LiAcMgSe3", "space_group": "P2_1/m", "property": "band gap", "method": {"name": "HSE06, without phonons or spin–orbit coupling, but for the values that name the coupling", "program": "dft", "known_error": "In our tests on 150 semiconductors to which it gave 1 to 4 eV, HSE06 missed the measured gap by 0.3 eV on average, and was up to about 1 eV too narrow in ionic ones."}, "notes": ["HSE06's band edges were sought on its k-mesh, at points where the ground state's bands lie at or near their edges, and where its own levels pointed to a narrower gap. So a place that symmetry doesn't fix is usually taken from those bands, and is only rough.", "The change that spin–orbit coupling makes to the gap is from HSE06 made self-consistent with it.", "In our tests on 16 gaps under 4 eV, HSE06 with the coupling was 0.2 eV narrower than measured on average, and it can be 1 eV narrower in an ionic crystal.", "Coordinates of k are in the reciprocal axes of the conventional cell."], "structure": {"cell": {"a": 8.161, "b": 4.162, "c": 8.996, "beta": 105.68}, "sites": [["Li", "2e", 0.0984, 0.25, 0.0972], ["Mg", "2e", 0.6676, 0.25, 0.6515], ["Ac", "2e", 0.2043, 0.25, 0.7429], ["Se", "2e", 0.1014, 0.25, 0.3703], ["Se", "2e", 0.5546, 0.25, 0.3432], ["Se", "2e", 0.7715, 0.25, 0.9789]], "relaxed_in": "r²SCAN", "starting_structure": "a calculated one from the Alexandria database"}, "values": {"band_gap_eV": 2.43, "gap_type": "indirect, but nearly direct", "valence_top_at": "Γ", "conduction_bottom_at": "near k = (0.02, 0, 0.22)", "least_direct_gap_eV": 2.45, "least_direct_gap_at": "Γ", "band_gap_with_spin_orbit_eV": 2.35, "least_direct_gap_with_spin_orbit_eV": 2.37}, "ground_state": {"method": "r²SCAN", "program": "dft", "energy_above_hull_meV_per_atom": 47, "band_gap_eV": 2.1, "band_gap_with_spin_orbit_eV": 2.03, "magnetic_order": "none"}, "notes_on_the_results": {"notes": ["At their nearest, the two edges' k-points lie 0.16 Å⁻¹ apart."]}, "run_times": {"this_property": ["HSE06 single point with band energies (12 atoms, 48 k-points, bands at 3 k-points): 19 s on 32 vCPUs (AMD EPYC).", "HSE06 single point with band energies (12 atoms, 12 k-points, bands at 1 k-point): 7 s on 16 vCPUs (AMD EPYC).", "HSE06+SOC single point with band energies (12 atoms, 12 k-points, bands at 1 k-point): 3.1 min on 32 vCPUs (AMD EPYC).", "Together these used 1.9 vCPU-hours."]}}